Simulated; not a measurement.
{"series": "Core levels after adsorption of HfCp2Cl2 on hydroxylated amorphous oxides", "what_changes": "the oxide", "about": "These values are gathered from the members' own records, and the series may have further members that aren't given here. A pair of members is compared in the methods that have both. The methods disagree on it if two put it in opposite orders, each by more than any stated margin, and it's otherwise too close to tell if one is within that margin. Signs are counted likewise. A percentage is null where the mean size is within the margin. Agreement between methods doesn't show that they're right.", "quantities": [{"quantity": "Hf 4f7/2 binding energy from the clean face's vacuum level, in eV", "methods_and_checks": ["Plane-wave PAW DFT in VASP 6.6.1, as the difference of total energies with and without a core hole, corrected on a surface for the hole's periodic images. Each functional takes the same structure, which r²SCAN+rVV10 in our DFT code relaxed, mostly from a learned potential's proposal. Each element's binding energies are tied to one measured line, so the functionals' agreement on their size shows little, and it's their changes between members that test them. The runs have a frozen core, and on our test molecules r²SCAN's 2p shifts of Al, Si, P and S were on average 6 to 7% larger than all-electron PySCF's, by up to 0.6 eV, and some metals' were off by as large a share or more. A small shift whose initial- and final-state parts nearly cancel can be off by a larger one. A member with unlike atoms of an element gives the sort that its note names. Unless the quantity names an element, that atom can be of another element from one member to the next, as the one that binds comes first. Outside metals each face has its own zero, its vacuum level, so a change of binding energy between faces includes that of their potentials, and spectra wouldn't show it as it stands. Members can differ in their site and coverage, and their own records have the known errors."], "members": [{"member": "amorphous Al₂O₃ with 7.2 OH per nm²", "note": "4f7/2 of Hf in HfCp2Cl2, bonded to 10 C and 2 Cl, and to O of the surface; its sort is unchecked against measurements", "r²SCAN": 21.69, "HSE06": 21.57, "PBEsol": 21.34}, {"member": "amorphous SiO₂ with 4.1 OH per nm²", "note": "4f7/2 of Hf in HfCp2Cl2 (which has no bond to the surface), bonded to 2 Cl and 10 C; its sort is unchecked against measurements", "r²SCAN": 21.96, "HSE06": 21.82, "PBEsol": 21.67}], "agreement": {"margin": 0.1, "all methods": {"on_each_member's_sign": {"agree": 2, "disagree": 0}, "on_each_pair's_order": {"agree": 1, "disagree": 0}}, "HSE06 against r²SCAN": {"on_each_member's_sign": {"agree": 2, "disagree": 0}, "on_each_pair's_order": {"agree": 1, "disagree": 0}, "mean_difference": -0.13, "mean_absolute_difference_as_percent_of_the_mean_size": 0.6, "mean_absolute_difference_in_changes_between_members_as_percent_of_their_mean_size": 7.4}, "PBEsol against r²SCAN": {"on_each_member's_sign": {"agree": 2, "disagree": 0}, "on_each_pair's_order": {"agree": 1, "disagree": 0}, "mean_difference": -0.32, "mean_absolute_difference_as_percent_of_the_mean_size": 1.5, "mean_absolute_difference_in_changes_between_members_as_percent_of_their_mean_size": 22.2}}}, {"quantity": "shift from free HfCp2Cl2's Hf bonded to 2 Cl and 10 C, in eV", "methods_and_checks": ["Plane-wave PAW DFT in VASP 6.6.1, as the difference of total energies with and without a core hole, corrected on a surface for the hole's periodic images. Each functional takes the same structure, which r²SCAN+rVV10 in our DFT code relaxed, mostly from a learned potential's proposal. Each element's binding energies are tied to one measured line, so the functionals' agreement on their size shows little, and it's their changes between members that test them. The runs have a frozen core, and on our test molecules r²SCAN's 2p shifts of Al, Si, P and S were on average 6 to 7% larger than all-electron PySCF's, by up to 0.6 eV, and some metals' were off by as large a share or more. A small shift whose initial- and final-state parts nearly cancel can be off by a larger one. A member with unlike atoms of an element gives the sort that its note names. Unless the quantity names an element, that atom can be of another element from one member to the next, as the one that binds comes first. Outside metals each face has its own zero, its vacuum level, so a change of binding energy between faces includes that of their potentials, and spectra wouldn't show it as it stands. Members can differ in their site and coverage, and their own records have the known errors."], "members": [{"member": "amorphous Al₂O₃ with 7.2 OH per nm²", "note": "4f7/2 of Hf in HfCp2Cl2, bonded to 10 C and 2 Cl, and to O of the surface; counted from free HfCp2Cl2's Hf bonded to 2 Cl and 10 C; its sort is unchecked against measurements", "r²SCAN": -0.52, "HSE06": -0.51, "PBEsol": -0.61}, {"member": "amorphous SiO₂ with 4.1 OH per nm²", "note": "4f7/2 of Hf in HfCp2Cl2 (which has no bond to the surface), bonded to 2 Cl and 10 C; counted from free HfCp2Cl2's Hf bonded to 2 Cl and 10 C; its sort is unchecked against measurements", "r²SCAN": -0.25, "HSE06": -0.26, "PBEsol": -0.28}], "agreement": {"margin": 0.1, "all methods": {"on_each_member's_sign": {"agree": 2, "disagree": 0}, "on_each_pair's_order": {"agree": 1, "disagree": 0}}, "HSE06 against r²SCAN": {"on_each_member's_sign": {"agree": 2, "disagree": 0}, "on_each_pair's_order": {"agree": 1, "disagree": 0}, "mean_difference": 0.0, "mean_absolute_difference_as_percent_of_the_mean_size": 2.6, "mean_absolute_difference_in_changes_between_members_as_percent_of_their_mean_size": 7.4}, "PBEsol against r²SCAN": {"on_each_member's_sign": {"agree": 2, "disagree": 0}, "on_each_pair's_order": {"agree": 1, "disagree": 0}, "mean_difference": -0.06, "mean_absolute_difference_as_percent_of_the_mean_size": 15.6, "mean_absolute_difference_in_changes_between_members_as_percent_of_their_mean_size": 22.2}}}, {"quantity": "Cl 2p3/2 binding energy from the clean face's vacuum level, in eV", "methods_and_checks": ["Plane-wave PAW DFT in VASP 6.6.1, as the difference of total energies with and without a core hole, corrected on a surface for the hole's periodic images. Each functional takes the same structure, which r²SCAN+rVV10 in our DFT code relaxed, mostly from a learned potential's proposal. Each element's binding energies are tied to one measured line, so the functionals' agreement on their size shows little, and it's their changes between members that test them. The runs have a frozen core, and on our test molecules r²SCAN's 2p shifts of Al, Si, P and S were on average 6 to 7% larger than all-electron PySCF's, by up to 0.6 eV, and some metals' were off by as large a share or more. A small shift whose initial- and final-state parts nearly cancel can be off by a larger one. A member with unlike atoms of an element gives the sort that its note names. Unless the quantity names an element, that atom can be of another element from one member to the next, as the one that binds comes first. Outside metals each face has its own zero, its vacuum level, so a change of binding energy between faces includes that of their potentials, and spectra wouldn't show it as it stands. Members can differ in their site and coverage, and their own records have the known errors."], "members": [{"member": "amorphous Al₂O₃ with 7.2 OH per nm²", "note": "2p3/2 of Cl in HfCp2Cl2, bonded to Hf; the mean of 1 at 203.06 and 1 at 203.42 in r²SCAN; its sort is unchecked against measurements", "r²SCAN": 203.24, "HSE06": 203.22, "PBEsol": 203.3}, {"member": "amorphous SiO₂ with 4.1 OH per nm²", "note": "2p3/2 of Cl in HfCp2Cl2 (which has no bond to the surface), bonded to Hf; the mean of 1 at 204.06 and 1 at 204.51 in r²SCAN; its sort is unchecked against measurements", "r²SCAN": 204.29, "HSE06": 204.25, "PBEsol": 204.32}], "agreement": {"margin": 0.1, "all methods": {"on_each_member's_sign": {"agree": 2, "disagree": 0}, "on_each_pair's_order": {"agree": 1, "disagree": 0}}, "HSE06 against r²SCAN": {"on_each_member's_sign": {"agree": 2, "disagree": 0}, "on_each_pair's_order": {"agree": 1, "disagree": 0}, "mean_difference": -0.03, "mean_absolute_difference_as_percent_of_the_mean_size": 0.0, "mean_absolute_difference_in_changes_between_members_as_percent_of_their_mean_size": 1.9}, "PBEsol against r²SCAN": {"on_each_member's_sign": {"agree": 2, "disagree": 0}, "on_each_pair's_order": {"agree": 1, "disagree": 0}, "mean_difference": 0.045, "mean_absolute_difference_as_percent_of_the_mean_size": 0.0, "mean_absolute_difference_in_changes_between_members_as_percent_of_their_mean_size": 2.9}}}, {"quantity": "shift from free HfCp2Cl2's Cl bonded to Hf, in eV", "methods_and_checks": ["Plane-wave PAW DFT in VASP 6.6.1, as the difference of total energies with and without a core hole, corrected on a surface for the hole's periodic images. Each functional takes the same structure, which r²SCAN+rVV10 in our DFT code relaxed, mostly from a learned potential's proposal. Each element's binding energies are tied to one measured line, so the functionals' agreement on their size shows little, and it's their changes between members that test them. The runs have a frozen core, and on our test molecules r²SCAN's 2p shifts of Al, Si, P and S were on average 6 to 7% larger than all-electron PySCF's, by up to 0.6 eV, and some metals' were off by as large a share or more. A small shift whose initial- and final-state parts nearly cancel can be off by a larger one. A member with unlike atoms of an element gives the sort that its note names. Unless the quantity names an element, that atom can be of another element from one member to the next, as the one that binds comes first. Outside metals each face has its own zero, its vacuum level, so a change of binding energy between faces includes that of their potentials, and spectra wouldn't show it as it stands. Members can differ in their site and coverage, and their own records have the known errors."], "members": [{"member": "amorphous Al₂O₃ with 7.2 OH per nm²", "note": "2p3/2 of Cl in HfCp2Cl2, bonded to Hf; the mean of 1 at -1.14 and 1 at -0.77 in r²SCAN; counted from free HfCp2Cl2's Cl bonded to Hf; its sort is unchecked against measurements", "r²SCAN": -0.95, "HSE06": -0.96, "PBEsol": -0.98}, {"member": "amorphous SiO₂ with 4.1 OH per nm²", "note": "2p3/2 of Cl in HfCp2Cl2 (which has no bond to the surface), bonded to Hf; the mean of 1 at -0.14 and 1 at 0.32 in r²SCAN; counted from free HfCp2Cl2's Cl bonded to Hf; its sort is unchecked against measurements", "r²SCAN": 0.09, "HSE06": 0.08, "PBEsol": 0.04}], "agreement": {"margin": 0.1, "all methods": {"on_each_member's_sign": {"agree": 1, "disagree": 0, "too_close_to_tell": 1}, "on_each_pair's_order": {"agree": 1, "disagree": 0}}, "HSE06 against r²SCAN": {"on_each_member's_sign": {"agree": 1, "disagree": 0, "too_close_to_tell": 1}, "on_each_pair's_order": {"agree": 1, "disagree": 0}, "mean_difference": -0.01, "mean_absolute_difference_as_percent_of_the_mean_size": 1.9, "mean_absolute_difference_in_changes_between_members_as_percent_of_their_mean_size": 0.0}, "PBEsol against r²SCAN": {"on_each_member's_sign": {"agree": 1, "disagree": 0, "too_close_to_tell": 1}, "on_each_pair's_order": {"agree": 1, "disagree": 0}, "mean_difference": -0.04, "mean_absolute_difference_as_percent_of_the_mean_size": 7.7, "mean_absolute_difference_in_changes_between_members_as_percent_of_their_mean_size": 1.9}}}, {"quantity": "C 1s binding energy from the clean face's vacuum level, in eV", "methods_and_checks": ["Plane-wave PAW DFT in VASP 6.6.1, as the difference of total energies with and without a core hole, corrected on a surface for the hole's periodic images. Each functional takes the same structure, which r²SCAN+rVV10 in our DFT code relaxed, mostly from a learned potential's proposal. Each element's binding energies are tied to one measured line, so the functionals' agreement on their size shows little, and it's their changes between members that test them. The runs have a frozen core, and on our test molecules r²SCAN's 2p shifts of Al, Si, P and S were on average 6 to 7% larger than all-electron PySCF's, by up to 0.6 eV, and some metals' were off by as large a share or more. A small shift whose initial- and final-state parts nearly cancel can be off by a larger one. A member with unlike atoms of an element gives the sort that its note names. Unless the quantity names an element, that atom can be of another element from one member to the next, as the one that binds comes first. Outside metals each face has its own zero, its vacuum level, so a change of binding energy between faces includes that of their potentials, and spectra wouldn't show it as it stands. Members can differ in their site and coverage, and their own records have the known errors."], "members": [{"member": "amorphous Al₂O₃ with 7.2 OH per nm²", "note": "1s of C in HfCp2Cl2, bonded to H, 2 C and Hf; its sort is unchecked against measurements", "r²SCAN": 289.7, "HSE06": 289.78, "PBEsol": 289.73}, {"member": "amorphous SiO₂ with 4.1 OH per nm²", "note": "1s of C in HfCp2Cl2 (which has no bond to the surface), bonded to H, 2 C and Hf; its sort is unchecked against measurements", "r²SCAN": 290.07, "HSE06": 290.14, "PBEsol": 290.11}], "agreement": {"margin": 0.1, "all methods": {"on_each_member's_sign": {"agree": 2, "disagree": 0}, "on_each_pair's_order": {"agree": 1, "disagree": 0}}, "HSE06 against r²SCAN": {"on_each_member's_sign": {"agree": 2, "disagree": 0}, "on_each_pair's_order": {"agree": 1, "disagree": 0}, "mean_difference": 0.075, "mean_absolute_difference_as_percent_of_the_mean_size": 0.0, "mean_absolute_difference_in_changes_between_members_as_percent_of_their_mean_size": 2.7}, "PBEsol against r²SCAN": {"on_each_member's_sign": {"agree": 2, "disagree": 0}, "on_each_pair's_order": {"agree": 1, "disagree": 0}, "mean_difference": 0.035, "mean_absolute_difference_as_percent_of_the_mean_size": 0.0, "mean_absolute_difference_in_changes_between_members_as_percent_of_their_mean_size": 2.7}}}, {"quantity": "shift from free HfCp2Cl2's C bonded to H, 2 C and Hf, in eV", "methods_and_checks": ["Plane-wave PAW DFT in VASP 6.6.1, as the difference of total energies with and without a core hole, corrected on a surface for the hole's periodic images. Each functional takes the same structure, which r²SCAN+rVV10 in our DFT code relaxed, mostly from a learned potential's proposal. Each element's binding energies are tied to one measured line, so the functionals' agreement on their size shows little, and it's their changes between members that test them. The runs have a frozen core, and on our test molecules r²SCAN's 2p shifts of Al, Si, P and S were on average 6 to 7% larger than all-electron PySCF's, by up to 0.6 eV, and some metals' were off by as large a share or more. A small shift whose initial- and final-state parts nearly cancel can be off by a larger one. A member with unlike atoms of an element gives the sort that its note names. Unless the quantity names an element, that atom can be of another element from one member to the next, as the one that binds comes first. Outside metals each face has its own zero, its vacuum level, so a change of binding energy between faces includes that of their potentials, and spectra wouldn't show it as it stands. Members can differ in their site and coverage, and their own records have the known errors."], "members": [{"member": "amorphous Al₂O₃ with 7.2 OH per nm²", "note": "1s of C in HfCp2Cl2, bonded to H, 2 C and Hf; counted from free HfCp2Cl2's C bonded to H, 2 C and Hf; its sort is unchecked against measurements", "r²SCAN": -0.84, "HSE06": -0.84, "PBEsol": -0.89}, {"member": "amorphous SiO₂ with 4.1 OH per nm²", "note": "1s of C in HfCp2Cl2 (which has no bond to the surface), bonded to H, 2 C and Hf; counted from free HfCp2Cl2's C bonded to H, 2 C and Hf; its sort is unchecked against measurements", "r²SCAN": -0.47, "HSE06": -0.48, "PBEsol": -0.5}], "agreement": {"margin": 0.1, "all methods": {"on_each_member's_sign": {"agree": 2, "disagree": 0}, "on_each_pair's_order": {"agree": 1, "disagree": 0}}, "HSE06 against r²SCAN": {"on_each_member's_sign": {"agree": 2, "disagree": 0}, "on_each_pair's_order": {"agree": 1, "disagree": 0}, "mean_difference": -0.005, "mean_absolute_difference_as_percent_of_the_mean_size": 0.8, "mean_absolute_difference_in_changes_between_members_as_percent_of_their_mean_size": 2.7}, "PBEsol against r²SCAN": {"on_each_member's_sign": {"agree": 2, "disagree": 0}, "on_each_pair's_order": {"agree": 1, "disagree": 0}, "mean_difference": -0.04, "mean_absolute_difference_as_percent_of_the_mean_size": 6.1, "mean_absolute_difference_in_changes_between_members_as_percent_of_their_mean_size": 5.4}}}]}